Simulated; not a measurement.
{"formula": "AgSnO(PO4)", "space_group": "C2/c", "property": "point defect", "of": {"defect": "Cl on O's site", "site": ["O", "4e", 0, 0.0827, 0.25]}, "method": {"name": "HSE06 supercell at one k-point, with the atoms held where r²SCAN left them after a search in PBEsol, and corrected for its size", "program": "VASP 6.6.1, with our DFT code for the band gap and the permittivities, and pydefect 0.10.1 for the correction"}, "notes": ["Only the nearest neighbours are listed, so longer bonds may be left out.", "The remaining notes are on the crystal's structure and ground state.", "r²SCAN puts Cu's and Ag's filled d levels too high, so such a compound's gap is typically 0.8 to 1.5 eV too narrow, and can close."], "caution": "Some of these results are doubtful; see the notes after them.", "structure": {"cell": {"a": 6.944, "b": 8.795, "c": 7.253, "beta": 116.1}, "sites": [["Ag", "4e", 0, 0.3363, 0.25], ["Sn", "4a", 0, 0, 0], ["P", "4e", 0, 0.6818, 0.25], ["O", "4e", 0, 0.0827, 0.25], ["O", "8f", 0.0905, 0.2173, 0.6317], ["O", "8f", 0.1779, 0.4233, 0.9006]], "relaxed_in": "r²SCAN", "starting_structure": "a calculated one from the Alexandria database"}, "values": {"host_band_gap_eV": 3.19, "stable_charges": null, "transition_levels": [{"charges": "+1/-1", "above_valence_band_eV": null, "below_conduction_band_eV": null}]}, "ground_state": {"method": "r²SCAN", "program": "our DFT code", "energy_above_hull_meV_per_atom": 30, "magnetic_order": "none"}, "notes_on_the_results": {"notes": ["Charges from +1 to −1 were calculated, in a supercell of 80 atoms whose images lie 10.3 Å apart. There, at one mean-value k-point, away from Γ, VASP relaxed 13 defect structures with PBEsol, and then, with r²SCAN, the best at each charge that the defect held. A relaxation stops, often at its first step in the second functional, once it is predicted to gain under 4 meV more in the first or 8 meV in the second, and that gain is counted. One that runs out of steps may have up to 50 meV left. The size correction (after Kumagai and Oba) uses a static permittivity of 8.1 to 11.5 by axis. Of three sites it is on the one that is lowest at a charge of +1, by 0.28 and 0.46 eV in PBEsol. Its other charges were started only there, and on another site its levels may differ.", "VASP then ran HSE06 on three of the defect's structures and on the perfect cell, with the atoms held. Those are the states that were stable in r²SCAN or might become so, and the hybrid hasn't tested any other charge. The valence-band top is the perfect cell's highest level, moved by r²SCAN's step from its k-point to the true top, and the gap of 3.2 eV is HSE06's by our DFT code. These values leave out spin–orbit coupling, which narrows the ground state's gap by 0.06 eV.", "As the Fermi level rises through the gap, the defect's charge seems to go from +1 to −1. (+1/−1) isn't settled: at a charge of 0, the study in r²SCAN, with self-interaction taken out, traps its electron, and the hybrid binds it less than that study does, and by under 0.6 eV if at all, on a structure from that study. Whatever that state's energy, the charges +1 and −1 cross 2.96 eV above the valence-band top and 0.23 eV below the conduction-band bottom, so the donor level is at least that deep. The charge of −1 may not be stable at all, since the state at a charge of 0 may lie lower.", "Counting from the valence-band top, the study from r²SCAN's energies, in the same gap, has (+1/0) at 2.58 eV. That study's energy at a charge of 0 isn't plain r²SCAN's, whose self-interaction tends to spread a carrier. The trapped electron's energy is taken from its orbital, as calculated in the same structure without that carrier. Not all of that study's levels are settled.", "At a charge of +1, it has 2 Sn at 2.40 Å, 1 Ag at 2.46 Å and 3 O at 2.80 to 2.89 Å, where O had 2 Sn at 1.95 Å, 1 Ag at 2.23 Å and 2 O at 2.82 Å, and lies 0.4 Å off the site, and one Ag atom has moved 1.1 Å off its site. At a charge of −1, it has 2 Sn at 2.37 to 2.72 Å, 1 Ag at 2.45 Å and 3 O at 2.81 to 2.87 Å, where O had 2 Sn at 1.95 Å, 1 Ag at 2.23 Å and 2 O at 2.82 Å, and lies 0.8 Å off the site, and one Ag atom has moved 1.4 Å away from the defect's site.", "With self-interaction taken out, the study in r²SCAN traps an electron 0.61 eV from the conduction-band bottom, at a charge of 0. Methods can differ by half an eV or more on such a carrier, even on one structure.", "These further numbers aren't settled. A state at a charge of 0 isn't counted, since a carrier is bound less than in r²SCAN with its self-interaction taken out. If it is counted, then by HSE06's own states, at +1, 0 and −1, the metastable (+1/0) lies 0.10 eV below the conduction-band bottom.", "No starting structure put a second electron into the first one's distortion, so a state with two may lie lower than any here, which would deepen its level or add one.", "HSE06 often makes so wide a gap too narrow, by a few tenths of an eV or, in the widest, by over 2 eV, so levels may lie further from one edge or both than is given, and one just inside the true gap may be missed."], "on_the_method": {"known_error": "Twenty donors' levels were 0.13 eV from measured ones on average, but the eight deeper than 0.1 eV were 0.3 off and the worst 1.2."}}, "run_times": {"this_property": ["Our DFT code, r²SCAN single point (16 atoms, 48 k-points): 16 s on 4 vCPUs (Intel Xeon).", "Our DFT code, HSE06 single point with band energies (16 atoms, 48 k-points, bands at 2 k-points): 29 s on 16 vCPUs (AMD EPYC).", "Our DFT code, r²SCAN single point with band energies (16 atoms, 100 k-points, bands at 4 k-points): 20 s on 4 vCPUs (Intel Xeon).", "Our DFT code, r²SCAN DFPT Γ-point phonons, permittivity and Born charges with their ground state (16 atoms, 84 k-points, further k-points of its own for the field's response): 1.9 min on 16 vCPUs (Intel Xeon).", "pydefect, finite-size charge corrections, 18 runs: 2 to 3 s each on 4 vCPUs, summing to 51 s.", "Its runs, timed or not, include those on the perfect crystal, and the semilocal search for the defect's structures."]}}